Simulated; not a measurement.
{"formula": "TiSnO3", "space_group": "P4mm", "property": "relaxed structure and formation energy", "method": {"name": "r²SCAN", "program": "dft", "known_error": "On oxides and halides in our tests, it missed measured formation enthalpies by 0.07 eV per atom and volumes by 1% on average. Its competing phases and elements may have used any of our builds. Put on one zero, their energies agreed within 0.13 meV per atom in nine of ten, but about one magnetic run in fifty ended in another state."}, "notes": ["A learned potential took the relaxation's first steps, and DFT finished it. No distortion of lower symmetry was looked for, except any that an order of spins or orbitals brings, so the crystal may be unstable against one.", "The values with spin–orbit coupling rest on a further run, with no atom moved. All the others leave it out.", "The hull is built from a list of measured and predicted phases of these elements, in the same method. Most of those were relaxed by a learned potential and then loosely by DFT, which in a few left the potential's cell as it was.", "In our tests the cohesive energies of 22 transition metals missed by 0.4 eV per atom on average, and a compound carries its elements' errors in proportion.", "A label such as O1 counts that element's sites, in the structure's order.", "The formation energy is relative to ω-Ti (lower in r²SCAN than its usual form), grey Sn and O₂ molecules.", "The gap in r²SCAN is typically 20 to 30% too narrow, by our tests."], "structure": {"cell": {"a": 3.805, "c": 4.579}, "sites": [["Ti", "1a", 0, 0, 0], ["Sn", "1b", 0.5, 0.5, 0.4241], ["O", "1a", 0, 0, 0.6272], ["O", "2c", 0.5, 0, 0.1272]], "relaxed_in": "r²SCAN", "before_relaxation": {"source": "a calculated one from the Alexandria database", "space_group": "P4mm", "cell": {"a": 3.824, "c": 4.757}, "sites": [["Ti", "1a", 0, 0, 0], ["Sn", "1b", 0.5, 0.5, 0.4211], ["O", "1a", 0, 0, 0.6372], ["O", "2c", 0.5, 0, 0.1262]]}}, "values": {"formation_energy_eV_per_atom": -2.463, "energy_above_hull_meV_per_atom": 94, "cohesive_energy_eV_per_atom": 5.76, "band_gap_eV": 1.25, "gap_is_direct": false, "least_direct_gap_eV": 2.35, "density_g_per_cm3": 5.37, "volume_Å3_per_atom": 13.26, "magnetic_order": "none", "formation_energy_with_spin_orbit_eV_per_atom": -2.456, "band_gap_with_spin_orbit_eV": 1.24, "least_direct_gap_with_spin_orbit_eV": 2.35, "dimensions_of_bonding": 3, "is_polar": true, "nearest_neighbours_Å": {"Ti–O": 1.71, "Sn–O": 2.34}, "neighbours": {"Ti": "5 O (1 at 1.71 and 4 at 1.99 Å) [TiO₅ square pyramid]", "Sn": "8 O (4 at 2.34 and 4 at 2.85 Å)", "O1": "1 Ti at 1.71 Å and 4 Sn at 2.85 Å", "O2": "2 Ti at 1.99 Å (146° apart) and 2 Sn at 2.34 Å"}, "shortest_distances_of_other_pairs_Å": {"Ti–Sn": 3.32, "Ti–Ti": 3.81, "Sn–Sn": 3.81}, "lowest_mixture_of_other_formulas": [{"formula": "TiO2", "space_group": "I4_1/amd", "share_of_atoms": 0.6, "formation_energy_eV_per_atom": -3.326, "structure_is_from": "the Materials Project"}, {"formula": "SnO2", "space_group": "P4_2/mnm", "share_of_atoms": 0.3, "formation_energy_eV_per_atom": -1.869, "structure_is_from": "the Materials Project"}, {"formula": "Sn", "share_of_atoms": 0.1}], "energy_above_that_mixture_meV_per_atom": 94}, "measured": ["Measured on TiSnO3 (R-3): band gap 1.82 eV (powder, diffuse reflectance)."], "notes_on_the_results": {"notes": ["Through its 5 O, Ti shares edges with 4 Sn, and corners with 4 Ti (Ti–O–Ti 146°) and 4 Sn. Through its 8 O, Sn shares faces with 4 Sn, edges with 4 Ti, and corners with 4 Ti and 4 Sn.", "The strongest bonds, judged by their lengths, form layers, but the longer bonds between those, of which the shortest is Sn–O at 2.85 Å, add up to enough for the network to count as three-dimensional.", "Another structure of this formula, one from the Materials Project in space group R-3, lies 83 meV per atom below the crystal. That structure has a formation energy of −2.546 eV per atom and 16.1 Å³ per atom, and is listed with 10 atoms in its primitive cell. On its own mesh of k-points, that structure's gap is 1.5 eV in r²SCAN.", "The TiO₂ in the mixture lies 14 meV per atom below its usual form, which is in space group P4_2/mnm (COD 9001681).", "The relaxed crystal is itself among the listed phases, one built by analogy with a form of PbTiO₃.", "No moments survive from a start with parallel spins.", "The band gap is indirect, from X to Γ. The least direct gap lies at X."]}, "run_times": {"relaxation_and_ground_state": ["The learned potential PET-MAD, first guess at the structure, which DFT may not use (5 atoms): 15 s on 4 vCPUs (AMD EPYC).", "r²SCAN single point, 2 runs (5 atoms): 5 s (5×5×5 k-mesh) and 7 s (150 k-points, spin-polarised) on 4 vCPUs (AMD EPYC).", "r²SCAN relaxation, 2 runs (5 atoms): 7 s (588 k-points, 2 steps) and 8 s (150 k-points, 8 steps) on 4 vCPUs (AMD EPYC).", "r²SCAN single point with band energies, 2 runs (5 atoms, 150 k-points): 5 s (bands at 7 k-points) and 7 s (bands at 91 k-points) on 4 vCPUs (AMD EPYC).", "r²SCAN+SOC single point with band energies (5 atoms, 5×5×5 k-mesh, bands at 11 k-points): 8 s on 4 vCPUs (AMD EPYC).", "Together these used 4.1 vCPU-minutes."]}}